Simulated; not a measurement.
{"formula": "Hf3SiO8", "space_group": "I-42m", "property": "core-level shift in X-ray photoemission", "of": {"line": "O 1s", "reference": "IrO₂, in space group 136"}, "method": {"name": "r²SCAN without spin–orbit coupling, with a core electron taken out of one atom in a supercell of 96 atoms, and the valence electrons relaxed (ΔSCF). Our own script subtracts the reference crystal's result", "program": "VASP 6.6.1, with our DFT code and pydefect 0.10.1 for a charged supercell's images", "known_error": "In our tests on 16 lines of oxides with a gap, 11 shifts were 0.4 to 1.5 eV above the measured ones, by 1.1 on average, and the others, which were Ti's and those of the narrow-gap Bi₂O₂Se, were up to 0.8 below them."}, "notes": ["The hole leaves the supercell charged. The screening part includes a correction of +0.47 eV for its periodic images, with the electrons' permittivity of 4.2 to 4.4 that our DFT code gives in r²SCAN.", "Counted from the valence band's top, as the known error's measurements of such crystals are too, a shift tells as much of that top as of the atom's charge. Counted from the Fermi level, as most spectra are, the line would lie higher by up to that top's real distance from the conduction band. The top is r²SCAN's, whose error differs between kinds of state, so a small shift between two crystals with unlike tops may be the functional's.", "The sites of O are numbered as the structure lists them, and a value without a site is the mean over its atoms.", "A positive shift is a higher binding energy than the reference's. The initial-state part is from the level's depth in the ground state, and the screening part is positive where the hole is screened less well than in the reference. Satellites, vibrations and surfaces are left out.", "The level's depth is from the crystal's own cell, and the screening part from two runs of the supercell with the same settings, with the hole and without. There the hole's atom is a species of its own, and the others may have softer PAW files.", "The reference was calculated at its measured structure.", "The remaining notes are on the crystal's structure and ground state.", "The gap in r²SCAN is typically 20 to 30% too narrow, by our tests."], "structure": {"cell": {"a": 4.934, "c": 10.405}, "sites": [["Hf", "2a", 0, 0, 0], ["Hf", "4d", 0, 0.5, 0.25], ["Si", "2b", 0, 0, 0.5], ["O", "8i", 0.19, 0.19, 0.1614], ["O", "8i", 0.2026, 0.2026, 0.4162]], "relaxed_in": "r²SCAN", "starting_structure": "an ordered model of a disordered alloy, made by putting other elements into a structure from the Materials Project or the Crystallography Open Database and relaxing it with the learned potential PET-OMat"}, "values": {"binding_energy_from_the_valence_band_top_eV": 528.38, "binding_energy_shift_eV": -1.62, "initial_state_part_eV": -3.54, "screening_part_eV": 1.92, "binding_energy_from_the_valence_band_top_by_site_eV": {"O1": 528.11, "O2": 528.64}, "binding_energy_shift_by_site_eV": {"O1": -1.89, "O2": -1.36}, "initial_state_part_by_site_eV": {"O1": -3.69, "O2": -3.39}, "screening_part_by_site_eV": {"O1": 1.81, "O2": 2.03}, "counted_from": "the valence band's top", "reference_counted_from": "the Fermi level"}, "ground_state": {"method": "r²SCAN", "program": "our DFT code", "energy_above_hull_meV_per_atom": 58, "magnetic_order": "none"}, "run_times": {"this_property": ["Our DFT code, r²SCAN DFPT permittivity and Born charges with their ground state (12 atoms, 75 k-points, further k-points of its own for the field's response): 19 s on 4 vCPUs (AMD EPYC).", "pydefect, image-charge correction: 2 s on 4 vCPUs (AMD EPYC).", "Its runs, timed or not, include those on its reference."]}}